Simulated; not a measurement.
{"conductor": "CoAl (CsCl type)", "space_group": "Pm-3m (221)", "shape": "a free-standing wire along [100]", "atoms_in_the_bare_cut's_repeat": "Al9Co9", "nominal_diameter_nm_at_PBEsol's_lattice": 0.96, "series": ["The wires of CoAl (CsCl type) along [100]"], "about": "The ballistic conductance counts the channels that are open along the current, with the atoms at rest. It's the most that this perfect periodic structure could pass, with ideal contacts, and isn't a resistivity: a real line conducts far less once it's longer than a mean free path, and roughness can scatter its surface's states most.", "method": "Plane-wave PAW DFT in VASP, in PBEsol, r²SCAN and RPBE, at 450 eV, with the datasets Al and Co, about 11 Å of vacuum and no dipole correction. The structure is PBEsol's, and in r²SCAN and RPBE it's scaled evenly to that method's own bulk volume, without being relaxed again. The self-consistent run, which gives the work function, has a Gaussian smearing of 0.06 eV, and k-points that span 60 Å or more. In its fixed potential we took the bands and their slopes at 69 k-points in PBEsol, on a mesh that is 3 times as fine near the Fermi level. Our own script then continued each level linearly across its cell of that mesh, found the chemical potential at 300 K, and averaged the number of open channels over the electrons' energies. The bulk's values are calculated likewise, along the same direction. The nominal diameter and cross-section are those of a cylinder that holds the conductor's atoms at the bulk's mean volume for an atom. The excess energy is at 0 K, over as much of the bulk crystal as its atoms make. 1 fΩ m² is 10⁻¹⁵ Ω m², and one quantum is 77.5 µS.", "structure_found_by": "Of the round cuts of about this diameter through the crystal, we took the one that breaks the fewest bonds for its girth and keeps near the formula, by a count of bonds and not by DFT. It keeps PBEsol's bulk lattice along its axis, in the shortest repeat. PBEsol relaxed all its atoms, both as cut and from a shaken start with no symmetry. The shaken one ended no lower, to within 7 meV, so PBEsol then relaxed the other. Longer repeats and other packings weren't searched, so it needn't be the lowest form, and a real wire might reconstruct or break up. PBEsol's relaxation has 0.1 eV of smearing, and k-points that span 40 Å or more. With those it also tried a start with parallel moments and one with mixed signs, and larger moments where a start didn't settle. The cell is 0.073 eV lower with moments, so it was relaxed again with them, and the other methods start from those. Each method's final run also started from larger moments, whose state is taken, with no further relaxation, if it's over 3 meV lower. PBEsol was also searched again with its final run's settings, from parallel and mixed moments, and the lowest settled state is taken if it's over 3 meV lower, in that method alone and with no further relaxation. Another magnetic order may be lower still.", "tests": "Our sums gave free electrons' exact conductance within 1% in one, two and three dimensions, but they can miscount at a node or a small gap, usually upwards, unless the mesh there is very fine. Several metals' bulk conductances are within about 1% of those that a second code, our DFT code, gave by another method, and CoSi's and CuAl2's within 3%. A finer mesh moved most tested bulks' by at most about 1%. In six wires, of Cu, Ru, Mo, NiAl, CoSi and NbAs, a cutoff of 600 eV, 5 Å more vacuum or denser k-points in the self-consistent run moved r²SCAN's conductance by at most 1.3%, its excess energy by 0.2% and its work function by 0.09 eV (2%). Two other settings matter more. ", "lab_check": "The conductance hasn't been checked against measurements. The work functions missed our check, on 24 clean faces of ten elements, in films of 1.5 nm or more, against Derry, Kern and Worth's recommended values (as arXiv:1902.07811 quotes them). On average r²SCAN's were 0.28 eV (5.9%) off, PBEsol's 0.20 eV (4.2%) and RPBE's 0.41 eV (8.7%), mostly too low, where our mark was 5%. Their changes between faces were 38 to 43% off, against a mark of 35%, though about 89% had the right sign.", "results": {"PBEsol": {"ballistic_conductance_along": {"[100]": {"in_quanta_of_2e2_over_h": 6.88, "per_area_of_the_cross_section_per_fOhm_m2": 0.744, "the_bulk's_per_fOhm_m2": 0.486, "over_the_bulk's": 1.53, "quanta_with_the_chemical_potential_shifted_by_eV": {"-0.2": 8.2, "-0.1": 7.52, "+0.1": 6.67, "+0.2": 6.61}, "percent_in_the_up_spin": 51, "conductivity_over_the_bulk's_if_all_states_had_one_lifetime": 1.01}}, "density_of_states_at_the_chemical_potential_per_eV_and_atom_of_the_conductor": 0.595, "the_bulk's_density_of_states": 0.343, "work_function_eV": 4.38, "excess_energy_eV_per_atom": 0.85, "excess_energy_per_nominal_surface_J_m2": 2.89, "moments_in_the_atoms'_spheres_muB": {"least": -0.06, "most": 1.29, "sum": 2.78}}, "r²SCAN": {"lengths_scaled_by": 0.9994, "ballistic_conductance_along": {"[100]": {"in_quanta_of_2e2_over_h": 6.77, "per_area_of_the_cross_section_per_fOhm_m2": 0.732, "the_bulk's_per_fOhm_m2": 0.416, "over_the_bulk's": 1.76, "quanta_with_the_chemical_potential_shifted_by_eV": {"-0.2": 6.49, "-0.1": 6.71, "+0.1": 7.06, "+0.2": 6.97}, "percent_in_the_up_spin": 49, "conductivity_over_the_bulk's_if_all_states_had_one_lifetime": 1.48}}, "density_of_states_at_the_chemical_potential_per_eV_and_atom_of_the_conductor": 0.394, "the_bulk's_density_of_states": 0.299, "work_function_eV": 4.3, "excess_energy_eV_per_atom": 0.801, "excess_energy_per_nominal_surface_J_m2": 2.73, "moments_in_the_atoms'_spheres_muB": {"least": -1.2, "most": 1.65, "sum": 2.24}}, "RPBE": {"lengths_scaled_by": 1.0172, "ballistic_conductance_along": {"[100]": {"in_quanta_of_2e2_over_h": 6.6, "per_area_of_the_cross_section_per_fOhm_m2": 0.689, "the_bulk's_per_fOhm_m2": 0.467, "over_the_bulk's": 1.47, "quanta_with_the_chemical_potential_shifted_by_eV": {"-0.2": 8.53, "-0.1": 7.67, "+0.1": 6.75, "+0.2": 6.58}, "percent_in_the_up_spin": 53, "conductivity_over_the_bulk's_if_all_states_had_one_lifetime": 1.07}}, "density_of_states_at_the_chemical_potential_per_eV_and_atom_of_the_conductor": 0.535, "the_bulk's_density_of_states": 0.374, "work_function_eV": 4.2, "excess_energy_eV_per_atom": 0.71, "excess_energy_per_nominal_surface_J_m2": 2.33, "moments_in_the_atoms'_spheres_muB": {"least": -0.16, "most": 1.42, "sum": 3.1}}}, "agreement_on_the_conductance_per_area": {"[100]": {"range_across_methods_as_percent_of_their_mean": 8, "it_is": "above the bulk's in every method"}}, "inside_the_wire": {"about": "In PBEsol. The shares of the conductance along [100] weigh each state by its projections on the atoms' spheres, which favour d orbitals.", "a_bond_joins_atoms_of_the_ideal_cut_within_A": 2.93, "percent_of_the_bulk's_bonds_lost": 25, "mean_change_in_a_bond's_length_percent": -0.7, "widest_distance_across_between_nuclei_A": 8.7, "percent_of_atoms_that_lost_a_bond": 78, "percent_of_the_conductance_on_those": 82}, "structure_in_PBEsol": {"repeat_A": [[2.8232, 0.0, 0.0]], "currents'_directions": {"[100]": [1.0, 0.0, 0.0]}, "atoms_A": [["Co", 0.0, 4.7, 7.849], ["Al", 1.412, 6.093, 9.245], ["Al", 1.412, 3.315, 9.23], ["Co", 0.0, 4.695, 10.669], ["Al", 1.412, 6.063, 6.485], ["Co", 0.0, 7.596, 7.794], ["Al", 1.412, 3.291, 6.285], ["Co", 0.0, 2.021, 7.749], ["Co", 0.0, 7.469, 10.604], ["Al", 1.412, 6.221, 12.082], ["Co", 0.0, 1.898, 10.552], ["Al", 1.412, 3.117, 12.042], ["Co", 0.0, 4.855, 4.987], ["Al", 1.412, 8.823, 9.31], ["Al", 1.412, 0.633, 9.093], ["Co", 0.0, 7.206, 4.908], ["Al", 1.412, 8.697, 6.164], ["Co", 0.0, 4.656, 13.174]], "their_moments_muB": [0.06, 0.0, 0.0, 0.04, -0.02, 0.13, -0.01, -0.01, 0.06, 0.0, -0.04, 0.0, 1.27, 0.0, 0.0, 1.3, -0.02, 0.02]}, "run_times": ["PBEsol relaxation of a bulk crystal, in VASP (2 atoms): 5 s on 16 vCPUs (AMD EPYC).", "PBEsol bands of a bulk crystal, in VASP (2 atoms): 82 s on 16 vCPUs (AMD EPYC).", "r²SCAN relaxation of a bulk crystal, in VASP, 2 runs (2 atoms): 16 to 30 s each on 16 vCPUs (AMD EPYC).", "r²SCAN bands of a bulk crystal, in VASP (2 atoms): 194 s on 16 vCPUs (AMD EPYC).", "RPBE relaxation of a bulk crystal, in VASP, 2 runs (2 atoms): 6 to 12 s each on 16 vCPUs (AMD EPYC).", "RPBE bands of a bulk crystal, in VASP (2 atoms): 70 s on 16 vCPUs (AMD EPYC).", "PBEsol relaxation of a wire, in VASP, 4 runs (18 atoms): 113 to 533 s each on 32 vCPUs (AMD EPYC, Intel Xeon).", "PBEsol single point of a wire, in VASP, 6 runs (18 atoms): 129 to 435 s each on 32 vCPUs (AMD EPYC, Intel Xeon).", "PBEsol bands of a wire, in VASP (18 atoms): 971 s on 32 vCPUs (AMD EPYC).", "PBEsol single point of a bulk crystal, in VASP (2 atoms): 11 s on 16 vCPUs (Intel Xeon).", "r²SCAN bands of a wire, in VASP (18 atoms): 3,614 s on 32 vCPUs (AMD EPYC).", "r²SCAN single point of a wire, in VASP (18 atoms): 958 s on 32 vCPUs (Intel Xeon).", "r²SCAN single point of a bulk crystal, in VASP (2 atoms): 35 s on 16 vCPUs (AMD EPYC).", "RPBE bands of a wire, in VASP (18 atoms): 964 s on 32 vCPUs (AMD EPYC).", "RPBE single point of a wire, in VASP (18 atoms): 169 s on 32 vCPUs (Intel Xeon).", "RPBE single point of a bulk crystal, in VASP (2 atoms): 20 s on 16 vCPUs (AMD EPYC)."]}